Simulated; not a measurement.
{"formula": "NaLi2BiBr6", "space_group": "R3", "property": "refractive index and optical absorption", "method": {"name": "r²SCAN+rVV10 by independent particles, moved to HSE06's gap, without excitons, local fields, phonons or spin–orbit coupling", "program": "dft", "known_error": "In our tests on 54 crystals with direct gaps over 1.2 eV, it missed the refractive index measured below the gap by 3% on average, while Abbe numbers were about a quarter too high, and absorption near the edge was often only half the measured."}, "notes": ["The onsets share the error of HSE06's gap. In our tests on 56 compounds of Tl, Pb or Bi, HSE06 without spin–orbit coupling missed the measured gap by 0.5 eV on average, and was usually too wide.", "Coordinates of k are in the reciprocal axes of the conventional cell.", "The remaining notes are on the crystal's structure and ground state.", "Without spin–orbit coupling, the gap in r²SCAN+rVV10 of a compound of Pb, Bi or Po can be far wider than the real one, as it is in PbTe and Bi₂Te₃.", "With spin–orbit coupling a gap in r²SCAN+rVV10 is usually too narrow, so it needn't be nearer the real one than the gap without."], "caution": "Some of these results are doubtful; see the notes after them.", "values": {"refractive_index_at_long_wavelengths": 2.03, "electronic_permittivity": 4.13, "refractive_index_at_589_nm": 2.12, "refractive_index_at_589_nm_by_polarisation": {"across c": 2.13, "along c": 2.1}, "birefringence_at_long_wavelengths": 0.027, "birefringence_at_589_nm": 0.033, "abbe_number": 16, "onset_of_direct_absorption_at_1_per_μm_eV": 4.37, "onset_above_band_gap_eV": 0.23, "onset_of_direct_absorption_at_10_per_μm_eV": 4.39, "direct_absorption_at_589_nm_per_μm": 0, "efficiency_of_an_ideal_solar_cell_0.5_μm_thick_by_direct_absorption_percent": 0.0}, "structure": {"cell": {"a": 7.037, "c": 19.166}, "sites": [["Na", "3a", 0, 0, 0], ["Li", "3a", 0, 0, 0.1938], ["Li", "3a", 0, 0, 0.7034], ["Bi", "3a", 0, 0, 0.51], ["Br", "9b", 0.0321, 0.3422, 0.7717], ["Br", "9b", 0.0422, 0.7039, 0.2717]], "relaxed_in": "r²SCAN+rVV10", "starting_structure": "a calculated one from the Alexandria database"}, "ground_state": {"method": "r²SCAN+rVV10", "program": "dft", "energy_above_hull_meV_per_atom": 13, "magnetic_order": "none"}, "notes_on_the_results": {"notes": ["Every transition is moved up by 0.51 eV, which makes the least direct gap 4.37 eV, as in HSE06. The band gap in HSE06 is 4.15 eV, and without phonons nothing is absorbed between the two.", "The transition across r²SCAN+rVV10's least direct gap, at a point near k = (0.3, −0.16, 0.31), is allowed: its Kane energy 2|p|²/m is 1.12 eV, as a mean over polarisations (1.3 across c and 0.69 along c).", "Up to 11 eV, the mean ε₂, smoothed by 0.1 eV, has peaks of 7.5 at 4.7 eV, 8.3 at 5.5 eV and 5.2 at 9.3 eV.", "Spin–orbit coupling, which is left out, narrows the least direct gap by 1.25 eV, and may move the onsets by as much. A solar cell's efficiency could be far from this one."]}, "run_times": {"this_property": ["HSE06 single point with band energies (10 atoms, 25 k-points, bands at 7 k-points): 29 s on 16 vCPUs (Intel Xeon).", "r²SCAN+rVV10 single point with independent-particle optics (10 atoms, 4×4×4 k-mesh, 86 bands, k·p interpolation between the k-points): 54 s on 4 vCPUs (Intel Xeon).", "r²SCAN+rVV10 single point with independent-particle optics (10 atoms, 4×4×4 k-mesh, 1 k-point for the optics, 25 empty bands): 61 s on 4 vCPUs (Intel Xeon).", "Together these used 15 vCPU-minutes."]}}